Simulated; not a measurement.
{"material": "amorphous SiO₂/largely crystalline HfO₂ with an oxide layer of 75% Tc and 25% Te", "family": "dipole layers between amorphous silica and largely crystalline hafnia", "design": {"dopant": "Te", "codopant": "Tc", "share": 75}, "added_cations_1e14_per_cm2": {"Tc": 5.44, "Te": 1.81}, "method": "Learned potentials made this structure. NEP89 quenched the two films, and PET-MAD relaxed them, and then, with every mass set to 25 u, melted the middle of the stack at 5000 K, held it at 3200 K for 4.5 ps, cooled it to 1400 K in 9 ps and then to 100 K, and relaxed it. r²SCAN at 500 eV (PAW, Γ point, dipole correction) then relaxed it for up to 12 steps, towards 0.12 eV/Å. Atoms tagged 0 stayed where the potentials put them, and those tagged 2 moved as one body. The undoped stacks' and crystalline oxides' values were calculated beforehand in the DFT code, with the same PAW files. A threshold shift is the vacuum step of a blank, which is the same stack with a layer of HfO₂, less this stack's. In trials with Tc alone, no chain of bonds joined the silica to the hafnia in 8 of 11 cells. The shift of such a cell is that of two separate faces with the oxide between them, and not of a bonded gate stack.", "check_against_measurements": "This method missed its check: for six elements, differences between mean shifts were 0.32 V off, where 0.25 was allowed and predicting no change gives 0.44. That supports a large change's direction, and not its size. The other quantities are unchecked. No measured shift was compared for Tc. No measured shift was compared for Te.", "limits": "There is no silicon channel, gate metal or fixed charge, and the layer was put at the interface by hand. The potentials have no explicit long-range electrostatics. PET-MAD's energies favour large dipoles more than r²SCAN's do, so it probably exaggerates differences between layers. The slab's free faces can set its gap. The melt's height is fixed by an assumed volume for each oxide, which the added thickness mostly repeats.", "note": "This is one small glass. Its step scatters from glass to glass by 0.6 to 1.2 V, depending on the layer, so only the mean of many is a prediction. A state's shares are as the DFT code divides it among the atoms, and another division would give other shares.", "zero_of_the_shifts": "The blank only adds HfO₂ to HfO₂, which should shift nothing, yet its vacuum step lies 0.26 ± 0.05 V from that of the stack with no layer, for an unknown cause. So the zero of these shifts is unsure by about that much, and those from the blank were mostly more negative than the measured ones.", "r2SCAN": {"vacuum_step_hafnia_less_silica_eV": -0.284, "slab_gap_eV": 1.475, "highest_filled_state_shares": {"O": 0.94, "Si": 0.0, "Hf": 0.05, "Tc": 0.0, "Te": 0.01}, "lowest_empty_state_shares": {"O": 0.5, "Si": 0.01, "Hf": 0.01, "Tc": 0.48, "Te": 0.0}, "threshold_shift_V": -0.49, "largest_force_left_eV_per_angstrom": 0.638, "dopants": {"Tc": {"effective_coordination_number": 3.95, "oxygen_bond_angstrom": 1.724, "share_of_its_oxygens_on_Si": 0.08, "share_of_its_oxygens_on_Hf": 0.32}, "Te": {"effective_coordination_number": 3.29, "oxygen_bond_angstrom": 1.909, "share_of_its_oxygens_on_Si": 0.0, "share_of_its_oxygens_on_Hf": 1.0}}, "Si_O_Si_bridges": 47, "oxygens_on_one_Si": 2, "O_O_bonds": 0}, "structure_from_the_learned_potentials": {"cell_angstrom": [10.5, 10.5, 32.0], "elements": "O O O O O O Si O O O O Si O Si O O O O O O Si Si O O O Si O O Si Si O O Si O O O Si Si O O O Si O Si O Si O O O O O Si Si Si O O Si Si O Si O Si O Si O O O Si O O O Si O O O Hf O O O Hf Hf Hf O O O Hf Hf O O O O O O O O O O O Hf O O Hf O Hf O Hf O O Hf Hf O O Hf O O Hf Hf Hf O O O O O Hf Hf Hf O O O O O O Hf O O O Hf Hf O O Hf Hf O O O O Tc O O O O Tc O O O O Tc O Tc O O Te O O O O O O O Te O O O Tc Tc O O", "tags": "100011010110110101000100011010111101001101001011100110001101101100100010121122221211212212122221111112212112212121122112222121111212211211122212111111111111111111111111111111111", "positions_angstrom": [[0.404, 5.606, 12.834], [0.661, 9.747, 8.258], [6.392, 0.08, 5.993], [7.056, 6.276, 7.883], [9.288, 1.229, 11.856], [6.588, 4.498, 9.776], [3.548, 4.322, 8.505], [1.18, 0.43, 12.62], [1.014, 5.761, 5.635], [1.617, 9.207, 10.657], [8.755, 2.484, 14.9], [2.032, 4.522, 5.934], [3.888, 7.027, 11.63], [6.696, 9.415, 10.056], [0.21, 8.219, 6.14], [8.627, 2.167, 9.549], [8.786, 9.761, 6.983], [3.736, 5.351, 9.718], [6.623, 9.384, 8.408], [3.448, 2.837, 9.152], [7.683, 5.137, 8.814], [4.532, 8.47, 11.945], [4.848, 4.446, 7.536], [6.923, 8.059, 6.058], [3.56, 4.6, 5.282], [10.349, 6.183, 9.624], [5.253, 4.738, 11.936], [0.083, 6.417, 8.047], [1.53, 10.322, 9.496], [8.781, 2.547, 8.008], [7.096, 0.39, 10.636], [2.711, 4.681, 12.053], [1.803, 9.473, 12.254], [8.807, 0.912, 17.284], [0.452, 0.403, 5.88], [0.671, 3.052, 12.008], [10.4, 6.648, 6.436], [6.131, 1.59, 6.561], [0.837, 5.075, 10.26], [9.072, 7.534, 12.989], [1.228, 3.154, 5.485], [1.132, 4.581, 11.803], [7.602, 1.926, 7.12], [0.953, 1.858, 6.446], [10.072, 7.338, 10.742], [5.069, 4.354, 5.929], [8.813, 5.69, 9.776], [7.643, 5.777, 11.89], [7.3, 2.973, 11.701], [2.431, 1.623, 7.056], [10.278, 2.245, 7.5], [0.375, 1.493, 11.678], [8.018, 1.688, 10.968], [3.51, 1.493, 8.248], [5.62, 2.829, 5.609], [5.017, 1.381, 7.714], [8.539, 7.132, 11.481], [6.756, 4.486, 11.404], [8.871, 6.285, 5.95], [3.926, 5.445, 11.328], [0.841, 1.151, 10.143], [7.275, 6.494, 6.291], [5.626, 8.255, 13.15], [0.078, 7.102, 13.382], [2.263, 4.556, 7.546], [8.531, 4.134, 7.876], [7.644, 8.243, 10.699], [10.399, 9.663, 6.813], [6.222, 5.468, 5.536], [3.064, 0.186, 9.057], [1.141, 8.261, 13.08], [7.186, 9.444, 6.872], [0.206, 8.097, 19.335], [4.01, 10.224, 26.705], [5.674, 1.35, 21.109], [9.326, 8.483, 22.68], [9.247, 2.577, 24.704], [7.507, 7.784, 26.66], [7.512, 10.226, 26.708], [5.758, 3.825, 26.288], [4.072, 0.117, 21.248], [7.509, 1.166, 25.183], [3.643, 2.128, 16.867], [7.557, 1.409, 23.048], [4.008, 2.531, 26.655], [7.29, 10.494, 21.13], [4.013, 6.411, 25.182], [9.26, 0.047, 24.894], [4.05, 0.475, 19.131], [4.007, 4.974, 26.713], [7.394, 9.141, 22.727], [2.253, 2.571, 24.703], [0.513, 4.97, 26.718], [9.255, 7.825, 24.702], [5.762, 0.048, 24.891], [3.648, 3.283, 19.352], [0.544, 4.381, 16.263], [9.668, 8.98, 17.127], [2.406, 7.992, 22.602], [7.222, 3.836, 22.13], [1.564, 4.418, 22.247], [5.762, 9.076, 26.28], [5.755, 2.574, 24.7], [0.728, 0.348, 21.299], [7.508, 4.975, 26.717], [9.101, 2.656, 22.464], [2.439, 1.458, 21.162], [0.503, 2.528, 26.658], [9.257, 3.825, 26.292], [5.716, 2.666, 22.62], [5.761, 5.295, 24.898], [4.05, 1.306, 23.105], [7.51, 6.414, 25.188], [3.999, 6.738, 23.108], [4.836, 8.796, 15.907], [2.263, 9.073, 26.281], [0.513, 6.408, 25.185], [8.768, 7.965, 18.966], [0.485, 6.771, 22.939], [2.269, 7.82, 24.696], [7.502, 2.532, 26.661], [4.017, 7.781, 26.653], [9.261, 5.298, 24.906], [2.548, 2.795, 22.636], [4.009, 1.162, 25.18], [2.142, 8.033, 19.266], [9.464, 4.69, 22.276], [7.352, 6.581, 23.04], [8.093, 1.871, 20.499], [0.518, 7.779, 26.652], [0.452, 1.592, 23.021], [2.261, 5.293, 24.895], [9.26, 9.077, 26.286], [2.178, 6.827, 20.912], [7.54, 6.389, 19.352], [0.511, 10.22, 26.711], [7.716, 5.594, 21.285], [5.665, 7.884, 22.528], [4.189, 3.83, 22.423], [2.258, 0.045, 24.892], [0.508, 1.16, 25.185], [2.259, 3.824, 26.288], [9.042, 7.286, 21.079], [5.762, 7.823, 24.696], [9.322, 10.258, 21.59], [3.395, 9.455, 12.542], [5.715, 6.843, 18.915], [6.538, 7.915, 17.856], [3.742, 6.638, 14.66], [0.298, 0.508, 19.075], [9.468, 6.246, 17.469], [0.392, 6.01, 16.565], [5.775, 6.519, 20.877], [4.159, 7.692, 19.07], [5.307, 5.476, 18.059], [3.968, 9.219, 22.75], [5.146, 7.565, 14.811], [6.401, 6.606, 15.38], [0.327, 10.24, 17.469], [5.216, 9.091, 10.631], [0.21, 6.938, 15.031], [9.263, 2.666, 19.257], [5.627, 9.256, 20.926], [6.406, 1.311, 15.737], [7.94, 9.585, 19.489], [0.764, 9.306, 22.728], [8.784, 4.397, 19.736], [2.312, 9.441, 20.69], [6.032, 2.398, 18.285], [0.474, 5.594, 21.358], [10.453, 2.441, 20.79], [0.65, 0.735, 16.171], [1.861, 9.39, 17.618], [8.08, 1.12, 15.651], [4.365, 2.078, 18.389], [8.423, 10.238, 14.729], [1.712, 6.538, 17.552]]}, "structure_after_r2SCAN": {"cell_angstrom": [10.5, 10.5, 32.0], "elements": "O O O O O O Si O O O O Si O Si O O O O O O Si Si O O O Si O O Si Si O O Si O O O Si Si O O O Si O Si O Si O O O O O Si Si Si O O Si Si O Si O Si O Si O O O Si O O O Si O O O Hf O O O Hf Hf Hf O O O Hf Hf O O O O O O O O O O O Hf O O Hf O Hf O Hf O O Hf Hf O O Hf O O Hf Hf Hf O O O O O Hf Hf Hf O O O O O O Hf O O O Hf Hf O O Hf Hf O O O O Tc O O O O Tc O O O O Tc O Tc O O Te O O O O O O O Te O O O Tc Tc O O", "tags": "100011010110110101000100011010111101001101001011100110001101101100100010121122221211212212122221111112212112212121122112222121111212211211122212111111111111111111111111111111111", "positions_angstrom": [[0.319, 5.559, 12.826], [0.661, 9.747, 8.258], [6.392, 0.08, 5.993], [7.056, 6.276, 7.883], [9.316, 1.197, 11.852], [6.605, 4.448, 9.755], [3.548, 4.322, 8.505], [1.19, 0.357, 12.62], [1.014, 5.761, 5.635], [1.649, 9.164, 10.652], [8.709, 2.662, 14.872], [2.032, 4.522, 5.934], [4.093, 6.968, 11.722], [6.681, 9.386, 10.047], [0.21, 8.219, 6.14], [8.642, 2.141, 9.542], [8.786, 9.761, 6.983], [3.717, 5.356, 9.726], [6.623, 9.384, 8.408], [3.448, 2.837, 9.152], [7.683, 5.137, 8.814], [4.611, 8.47, 11.989], [4.848, 4.446, 7.536], [6.923, 8.059, 6.058], [3.56, 4.6, 5.282], [10.361, 6.172, 9.621], [5.22, 4.569, 11.888], [0.083, 6.417, 8.047], [1.542, 10.293, 9.506], [8.781, 2.547, 8.008], [7.131, 0.34, 10.633], [2.673, 4.758, 12.071], [1.806, 9.393, 12.263], [8.321, 0.999, 17.172], [0.452, 0.403, 5.88], [0.717, 3.007, 12.014], [10.4, 6.648, 6.436], [6.131, 1.59, 6.561], [0.792, 5.019, 10.259], [9.006, 7.512, 12.896], [1.228, 3.154, 5.485], [1.105, 4.557, 11.814], [7.602, 1.926, 7.12], [0.953, 1.858, 6.446], [10.089, 7.34, 10.71], [5.069, 4.354, 5.929], [8.792, 5.734, 9.785], [7.595, 5.721, 11.866], [7.321, 2.913, 11.691], [2.431, 1.623, 7.056], [10.278, 2.245, 7.5], [0.405, 1.447, 11.696], [8.047, 1.638, 10.963], [3.51, 1.493, 8.248], [5.62, 2.829, 5.609], [5.017, 1.381, 7.714], [8.509, 7.062, 11.388], [6.742, 4.409, 11.389], [8.871, 6.285, 5.95], [3.948, 5.41, 11.342], [0.855, 1.116, 10.156], [7.275, 6.494, 6.291], [5.812, 8.454, 13.098], [-0.017, 7.064, 13.352], [2.263, 4.556, 7.546], [8.531, 4.134, 7.876], [7.611, 8.168, 10.606], [10.399, 9.663, 6.813], [6.222, 5.468, 5.536], [3.064, 0.186, 9.057], [1.11, 8.175, 13.065], [7.186, 9.444, 6.872], [-0.416, 7.804, 19.336], [3.352, 10.253, 26.827], [5.015, 1.318, 21.211], [8.65, 8.485, 22.793], [8.588, 2.606, 24.825], [6.848, 7.813, 26.781], [6.854, 10.256, 26.829], [5.1, 3.854, 26.409], [3.408, 0.117, 21.343], [6.851, 1.195, 25.304], [3.192, 1.492, 16.663], [6.914, 1.43, 23.16], [3.35, 2.56, 26.776], [6.637, 10.451, 21.168], [3.354, 6.44, 25.303], [8.601, 0.076, 25.015], [3.385, 0.284, 19.217], [3.349, 5.003, 26.835], [6.727, 9.167, 22.816], [1.594, 2.6, 24.824], [-0.145, 5.0, 26.839], [8.596, 7.854, 24.824], [5.103, 0.077, 25.012], [2.875, 3.054, 18.914], [0.165, 4.365, 16.277], [9.026, 8.996, 17.23], [1.738, 8.014, 22.739], [6.57, 3.844, 22.25], [0.897, 4.415, 22.414], [5.104, 9.105, 26.401], [5.097, 2.603, 24.821], [0.047, 0.364, 21.432], [6.85, 5.005, 26.839], [8.442, 2.69, 22.622], [1.782, 1.467, 21.263], [-0.155, 2.558, 26.78], [8.598, 3.855, 26.414], [5.072, 2.643, 22.723], [5.103, 5.324, 25.019], [3.398, 1.32, 23.221], [6.851, 6.443, 25.309], [3.347, 6.76, 23.222], [5.483, 9.546, 15.766], [1.605, 9.102, 26.402], [-0.145, 6.437, 25.307], [8.148, 7.888, 19.004], [-0.182, 6.779, 23.052], [1.61, 7.849, 24.817], [6.844, 2.562, 26.782], [3.358, 7.811, 26.775], [8.603, 5.328, 25.027], [1.907, 2.794, 22.749], [3.351, 1.191, 25.302], [1.494, 8.031, 19.399], [8.816, 4.715, 22.414], [6.708, 6.606, 23.147], [7.399, 1.853, 20.562], [-0.14, 7.808, 26.774], [-0.211, 1.6, 23.141], [1.603, 5.322, 25.017], [8.602, 9.106, 26.407], [1.523, 6.833, 21.06], [6.916, 6.353, 19.425], [-0.147, 10.249, 26.832], [7.081, 5.596, 21.404], [5.008, 7.886, 22.636], [3.546, 3.793, 22.417], [1.599, 0.074, 25.013], [-0.15, 1.19, 25.306], [1.601, 3.854, 26.409], [8.409, 7.29, 21.184], [5.104, 7.852, 24.817], [8.663, 10.227, 21.644], [3.39, 9.349, 12.581], [5.048, 6.747, 19.022], [5.81, 7.753, 17.858], [4.526, 7.03, 15.223], [-0.367, 0.512, 19.129], [8.987, 6.214, 17.374], [-0.044, 5.989, 16.557], [5.148, 6.489, 20.971], [3.464, 7.522, 19.158], [4.7, 5.278, 18.321], [3.3, 9.238, 22.847], [5.786, 8.121, 14.925], [7.258, 7.44, 15.388], [-0.314, 10.275, 17.51], [5.193, 9.098, 10.618], [-0.02, 6.932, 15.018], [8.588, 2.667, 19.386], [4.955, 9.221, 21.016], [6.17, 1.89, 15.486], [7.305, 9.49, 19.551], [0.086, 9.328, 22.868], [8.151, 4.384, 19.893], [1.589, 9.443, 20.803], [5.397, 2.094, 18.26], [-0.158, 5.586, 21.489], [9.759, 2.42, 20.914], [0.14, 0.676, 16.18], [1.17, 9.35, 17.75], [7.78, 1.385, 15.498], [3.733, 1.752, 18.24], [7.951, 10.51, 14.513], [1.216, 6.513, 17.594]]}, "run_times": ["melt and quench of 2 cells with the learned potential PET-MAD, 64 runs (177 atoms): 2,347 to 5,969 s each on 4 vCPUs (AMD EPYC, Intel Xeon).", "r²SCAN relaxation, 125 runs (177 atoms): 145 to 1,381 s each on 16 vCPUs (AMD EPYC, Intel Xeon).", "HSE06 single point, 3 runs (177 atoms): 746 to 1,164 s each on 16 vCPUs (AMD EPYC)."]}